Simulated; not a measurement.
{"formula": "MgTi2O5", "space_group": "C2/c", "property": "Seebeck coefficient against doping and temperature", "of": {"carriers": "holes"}, "method": {"name": "Boltzmann equation at a constant relaxation time, on r²SCAN's bands with spin–orbit coupling", "program": "The DFT code and BoltzTraP2 26.3.1", "known_error": "In our only tests with gaps over 1 eV in r²SCAN, on three oxides and TiCoSb, whose gaps reach 2.2 eV, it fell short of all 14 measured coefficients, typically by a third."}, "notes": ["BoltzTraP2 interpolated the bands from 335 k-points that symmetry leaves distinct, and misses further points near the edges by about 2 meV.", "Each mass is that of one parabolic band with as many holes and the same conductivity or Seebeck coefficient.", "The values without an axis are for grains of all orientations side by side. In so low a symmetry the axes are the conductivity's principal ones, which are found anew at each doping and temperature.", "While one sign of carrier conducts, the coefficient depends on how the relaxation time changes with energy, and not on its length. The second set of values has scattering in proportion to the density of states, which in doped crystals missed measurements by more, nearly always falling short, and sometimes had the wrong sign.", "Doping only moves the Fermi level in the static crystal's bands, which is crude at 10²¹ per cm³. Phonon drag and polarons are left out, and whether the crystal can be so doped or so heated isn't calculated.", "The remaining notes are on the crystal's structure and ground state.", "In a wide-gap oxide of Ti, V, Nb, Ta, Mo or W, the gap in r²SCAN is typically 0 to 15% below the measured edge of absorption, by our tests."], "caution": "Some of these results are doubtful; see the notes after them.", "values": {"net_doping_per_cm3": [1e+18, 1e+19, 1e+20, 1e+21], "seebeck_coefficient_microvolt_per_K": {"300 K": [691, 493, 299, 138], "600 K": [796, 598, 400, 211], "900 K": [838, 640, 442, 245]}, "seebeck_coefficient_with_scattering_by_density_of_states_microvolt_per_K": {"300 K": [620, 422, 226, 54], "600 K": [721, 522, 325, 139], "900 K": [782, 584, 386, 194]}, "seebeck_coefficient_by_axis_microvolt_per_K": {"best conducting": {"300 K": [690, 492, 297, 134], "600 K": [792, 593, 396, 206], "900 K": [834, 636, 438, 241]}, "second": {"300 K": [700, 502, 309, 156], "600 K": [812, 614, 416, 226], "900 K": [849, 651, 452, 255]}, "third": {"300 K": [686, 488, 294, 131], "600 K": [793, 595, 398, 209], "900 K": [838, 640, 442, 246]}}, "conductivity_over_relaxation_time_1e18_per_ohm_m_s": {"300 K": [0.011, 0.11, 1.1, 9.0], "600 K": [0.0072, 0.072, 0.71, 6.5], "900 K": [0.0052, 0.052, 0.52, 4.9]}, "conductivity_over_relaxation_time_by_axis_1e18_per_ohm_m_s": {"best conducting": {"300 K": [0.022, 0.22, 2.2, 18], "600 K": [0.014, 0.14, 1.4, 12], "900 K": [0.0099, 0.098, 0.98, 9.1]}, "second": {"300 K": [0.0064, 0.064, 0.63, 5.4], "600 K": [0.0047, 0.046, 0.46, 4.3], "900 K": [0.0036, 0.036, 0.36, 3.4]}, "third": {"300 K": [0.0051, 0.05, 0.49, 3.9], "600 K": [0.0031, 0.031, 0.31, 2.8], "900 K": [0.0023, 0.023, 0.22, 2.1]}}, "fermi_level_below_the_valence_band_top_eV": {"300 K": [-0.15, -0.09, -0.02, 0.06], "600 K": [-0.36, -0.24, -0.12, 0.0], "900 K": [-0.6, -0.43, -0.25, -0.06]}, "conductivity_mass_in_electron_masses": {"300 K": [2.5, 2.5, 2.6, 3.1], "600 K": [3.9, 3.9, 3.9, 4.4], "900 K": [5.4, 5.4, 5.4, 5.8]}, "seebeck_mass_in_electron_masses": {"300 K": [4.6, 4.6, 4.7, 5.4], "600 K": [5.2, 5.2, 5.2, 5.3], "900 K": [4.8, 4.8, 4.8, 4.7]}, "highest_power_factor_over_relaxation_time_1e10_W_per_m_K2_s": {"300 K": 17, "600 K": 29, "900 K": 29}, "doping_at_that_power_factor_per_cm3": {"300 K": 1e+21, "600 K": 1e+21, "900 K": 1e+21}, "seebeck_coefficient_at_that_power_factor_microvolt_per_K": {"300 K": 138, "600 K": 211, "900 K": 245}, "gap_of_these_bands_eV": 3.16}, "structure": {"cell": {"a": 10.004, "b": 5.124, "c": 7, "beta": 110.33}, "sites": [["Mg", "4a", 0, 0, 0], ["Ti", "8f", 0.1343, 0.4843, 0.2216], ["O", "4e", 0, 0.2171, 0.25], ["O", "8f", 0.0864, 0.3518, 0.9458], ["O", "8f", 0.1942, 0.173, 0.6638]], "relaxed_in": "r²SCAN", "starting_structure": "a calculated one from the Open Quantum Materials Database"}, "ground_state": {"method": "r²SCAN", "program": "dft", "energy_above_hull_meV_per_atom": 23, "magnetic_order": "none"}, "notes_on_the_results": {"notes": ["The bands have a gap of 3.16 eV, against a gap of 3.16 eV without spin–orbit coupling.", "Within 0.3 eV of their top, the valence bands have maxima at a point near k = (0.93, 0, −0.6) (2 valleys), at the zone-boundary point k = (1, 0, 0) (one valley, 0.11 eV lower), at a point near k = (1, 0, −0.08) (2 valleys, 0.16 eV lower) and at the zone-boundary point k = (0.5, 0.5, 0) (2 valleys, 0.27 eV lower). Here k is in the reciprocal axes of the conventional cell. Valleys with a barrier of under 15 meV between them count as one.", "The highest power factor is sought among the dopings of 10¹⁷ to 10²¹ per cm³ that give the coefficient the carriers' own sign, and leave the Fermi level within 0.5 eV of the gap. At 300, 600 and 900 K it is still rising at one of those limits.", "The remaining notes are on the crystal's structure and ground state.", "The crystal lies 23 meV per atom above another structure of this formula, one from the Materials Project in space group Cmcm."]}, "run_times": {"this_property": ["r²SCAN+SOC single point with band energies, 3 runs (16 atoms, 72 k-points): from 25 s (bands at 72 k-points) to 93 s (bands at 259 k-points) on 16 vCPUs (Intel Xeon), summing to 2.5 min.", "BoltzTraP2, band interpolation and Boltzmann transport (16 atoms, 17 bands, 335 irreducible k-points): 12 s on 4 vCPUs (Intel Xeon).", "BoltzTraP2, band interpolation and search for valleys (16 atoms, 17 bands, 335 irreducible k-points): 4 s on 4 vCPUs (Intel Xeon).", "Together these used 42 vCPU-minutes."]}}